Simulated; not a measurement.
{"material": "amorphous SrTiO₃", "defect": "interstitial Cl", "method": "These results are calculated by density functional theory, in the hybrid HSE06 unless a key names another functional. The film is modelled by 6 periodic cells, with no surface, which were chosen from 8 for a low energy and a wide gap. First the learned potential PET-MAD-S 1.6 quenched them from the melt at about 60 K/ps, with springs to keep hot anions from pairing. r²SCAN then aged each by keeping whichever of over 100 local disturbances lowered it, and r²SCAN+rVV10 relaxed it to zero stress. Plain r²SCAN then relaxed its atoms once more. Each site is a random hollow of a cell. The film only relaxes about the defect, and isn't melted or annealed with it, so an impurity that was there during growth may be bonded otherwise. The search can move the defect by a bond or more, and to another place at each charge. Our plane-wave PAW DFT code relaxed each charge at fixed volume and spin, first in r²SCAN (500 eV) from distorted starts and from the neighbouring charges' structures, and then in HSE06 (450 eV) from the best of those, at Γ. Spin–orbit coupling and zero-point motion are left out. Charged cells have Kumagai and Oba's correction, and vertical levels that of Gake et al., both in our own code, with the film's dielectric constants from perturbation theory in r²SCAN, at Γ in one to three of its cells.", "known_error": "In our tests, mostly on vacancies, H and main-group guests in oxides and nitrides, a site's thermodynamic level in HSE06 moved by 0.05 eV in VASP at the same structures (root mean square), by 0.2 in a cell four times as large, and by 0.2 with 60% more starts, which moved a mean of six sites by 0.1. Most hardly moved, and a few by 1 eV or more. Those starts moved HSE06's vertical levels by 0.4 eV, and formation energies in both HSE06 and r²SCAN by 0.2, apart from two sites in Si₃N₄. Where we compared them, HSE06's gaps of such cells lay from about 1.5 eV under measured ones (SiO₂ and AlN) to about 1 over (Nb₂O₅), so whether a level near an edge is in a real film's gap isn't settled.", "check_against_measurements": "In HSE06, eleven vertical levels in amorphous oxides were 0.9 eV from measured absorption, photoemission and detrapping energies (root mean square), which misses our bar of 0.6, though an absorption also has the attraction that these leave out. The error in a change was 1.2 eV, against 2.1 for predicting none. HSE06's thermodynamic levels in two silicate glasses failed against redox potentials in melts: under 80% of pairs were in order, and changes were worse than predicting none. A melt compensates each charge and these cells don't, and the errors follow the defect's charge, by about 1 eV for each unit.", "definitions": "A level is the Fermi level at which two relaxed charges are equal in energy, whatever barrier lies between them. A vertical level keeps the atoms of its first charge, and has no attraction between electron and hole. Each method's edges are its own highest filled and lowest empty levels of the same cell with nothing added. They can be tail states, and they and the film's own traps can lie on the miscoordinated atoms that a fast quench leaves. U is the level at which a charge gains an electron less that at which it loses one. It is given only at sites where every carrier is on or beside the defect, so its mean needn't be the difference of the mean levels. A carrier counts as spread if under about half of it lies in a sphere of 15 atoms' volume. So small a cell can't hold a shallow, hydrogen-like state. A state with no unpaired electron is spin-restricted. Each method has its own state of each charge, which is the lowest that it found, except that one with a spread carrier has to be 0.7 eV lower to count, and one with a carrier trapped elsewhere 0.5 eV. Charges that weren't tried can be lower, as the film itself can trap further carriers. A bond is any contact within 0.45 Å of the covalent radii's sum that no third atom bridges at over 80°. Formation energies have the Fermi level at the method's own valence edge, and exchange atoms with Cl₂ molecules. They leave out what the glass itself gained, where undoing the defect shows a gain. An atom's spin or share is that in its Voronoi cell.", "charges_tried": ["+1", "0", "−1"], "site": "3 of 6", "place_angstrom": [7.05, 6.11, 6.03], "the_host_cells_atoms_by_number_of_bonds_in_r2scan": {"O": {"3": 5, "4": 50, "5": 7, "6": 1}, "Sr": {"6": 7, "7": 8, "8": 5, "9": 1}, "Ti": {"4": 3, "5": 11, "6": 7}}, "structure_before_relaxing_made_from_the_r2scan_host": {"lattice_angstrom": [[11.276, 0.061, 0.362], [0.058, 11.04, -0.125], [0.376, -0.13, 12.025]], "positions_angstrom": {"O1": [2.14, 9.88, 2.9], "O2": [3.63, 4.56, 11.23], "O3": [3.22, 4.97, 8.41], "O4": [2.1, 11.0, 0.43], "O5": [11.29, 9.67, 11.74], "O6": [5.73, 1.64, 10.66], "O7": [7.1, 1.14, 0.83], "O8": [6.98, 6.11, 3.68], "O9": [2.59, 9.4, 5.46], "O10": [4.28, 10.55, 9.58], "O11": [4.63, 5.08, 3.17], "O12": [5.54, 3.71, 0.81], "O13": [1.53, 6.75, 10.02], "O14": [5.35, 9.68, 12.7], "O15": [8.97, 7.04, 8.96], "O16": [0.37, 9.31, 8.55], "O17": [8.07, 4.92, 1.52], "O18": [10.39, 0.98, 8.86], "O19": [9.94, 7.05, 2.75], "O20": [-0.15, 11.78, 5.2], "O21": [0.63, 2.52, 0.6], "O22": [6.67, 8.73, 8.62], "O23": [0.37, 2.01, 3.26], "O24": [2.42, 8.28, 0.55], "O25": [10.29, 5.78, 11.93], "O26": [4.2, 2.72, 5.02], "O27": [6.93, 2.51, 6.36], "O28": [7.71, 4.92, 7.4], "O29": [10.54, 0.25, 1.98], "O30": [6.43, 3.23, 3.22], "O31": [10.13, 1.13, 11.49], "O32": [0.64, 5.27, 1.4], "O33": [10.93, 3.56, 9.68], "O34": [10.04, 6.41, 5.45], "O35": [6.11, 11.62, 7.82], "O36": [1.06, 6.45, 7.1], "O37": [7.2, 9.19, 2.48], "O38": [3.29, 2.39, 9.82], "O39": [5.06, 2.98, 8.04], "O40": [6.09, 7.84, 5.69], "O41": [0.86, 4.46, 4.18], "O42": [3.58, 0.94, 7.33], "O43": [8.44, 3.21, 11.34], "O44": [5.76, 6.49, 1.13], "O45": [10.09, 4.33, 3.09], "O46": [8.73, 1.11, 3.95], "O47": [5.36, 5.22, 5.94], "O48": [4.18, 8.35, 2.67], "O49": [6.08, 4.64, 9.6], "O50": [1.18, 0.4, 10.26], "O51": [10.3, 9.67, 4.11], "O52": [8.26, 2.51, 8.84], "O53": [4.23, 1.44, 2.59], "O54": [9.02, 9.31, 6.89], "O55": [5.28, 0.24, 5.3], "O56": [1.52, 2.73, 6.12], "O57": [1.11, 7.37, 3.73], "O58": [2.7, 3.57, 2.29], "O59": [9.91, 3.28, 6.23], "O60": [3.58, 7.83, 8.31], "O61": [3.52, 6.88, 4.87], "O62": [9.04, 9.82, 9.95], "O63": [7.53, 8.25, 11.92], "Sr64": [7.97, 4.18, 5.0], "Sr65": [3.69, 2.02, 12.33], "Sr66": [10.15, 5.21, 7.72], "Sr67": [8.67, 10.24, 0.58], "Sr68": [9.08, 2.47, 1.73], "Sr69": [6.44, 10.2, 10.55], "Sr70": [2.88, 4.71, 5.82], "Sr71": [5.87, 6.55, 7.92], "Sr72": [1.45, 1.84, 8.29], "Sr73": [8.78, 0.91, 6.92], "Sr74": [6.44, 11.49, 3.05], "Sr75": [0.22, 8.78, 1.76], "Sr76": [10.63, 7.65, 10.56], "Sr77": [1.16, 4.5, 11.0], "Sr78": [7.72, 5.71, 11.25], "Sr79": [2.66, 0.68, 4.68], "Sr80": [0.17, 8.72, 6.07], "Sr81": [8.3, 8.18, 4.55], "Sr82": [3.26, 5.99, 1.32], "Sr83": [2.47, 9.2, 10.27], "Sr84": [4.75, 9.56, 6.96], "Ti85": [6.33, 5.07, 2.27], "Ti86": [11.11, 6.03, 4.12], "Ti87": [11.38, 2.72, 5.44], "Ti88": [0.38, 0.63, 0.08], "Ti89": [5.36, 6.47, 4.74], "Ti90": [2.29, 6.6, 8.41], "Ti91": [4.55, 3.09, 3.28], "Ti92": [6.87, 2.4, 11.86], "Ti93": [0.91, 3.57, 2.28], "Ti94": [6.06, 8.39, 1.34], "Ti95": [9.81, 5.61, 1.68], "Ti96": [2.75, 8.32, 4.05], "Ti97": [10.36, 0.39, 3.93], "Ti98": [4.26, 4.02, 9.63], "Ti99": [9.67, 2.36, 10.08], "Ti100": [4.56, 1.1, 8.98], "Ti101": [6.92, 3.5, 8.09], "Ti102": [8.45, 8.73, 8.5], "Ti103": [3.23, 9.59, 1.41], "Ti104": [5.26, 1.64, 6.4], "Ti105": [10.87, 10.64, 9.9], "Cl106": [7.05, 6.11, 6.03]}}, "gap_in_hse06_ev": 4.63, "gap_in_r2scan_ev": 3.29, "levels": [{"charges": "+1/0", "above_valence_edge_in_hse06_ev": 1.85, "below_conduction_edge_in_hse06_ev": 2.78, "above_valence_edge_in_r2scan_ev": 0.91}, {"charges": "0/−1", "above_valence_edge_in_hse06_ev": 1.13, "below_conduction_edge_in_hse06_ev": 3.5, "above_valence_edge_in_r2scan_ev": 0.47}, {"charges": "+1/−1", "above_valence_edge_in_hse06_ev": 1.49, "below_conduction_edge_in_hse06_ev": 3.14, "above_valence_edge_in_r2scan_ev": 0.69}], "vertical_levels": [{"from_charge": "0", "to_charge": "+1", "above_valence_edge_in_hse06_ev": -0.61, "below_conduction_edge_in_hse06_ev": 5.24, "notes_on_hse06": ["Here it lies within the valence band."]}, {"from_charge": "0", "to_charge": "−1", "above_valence_edge_in_hse06_ev": 3.04, "below_conduction_edge_in_hse06_ev": 1.59}], "u_by_charge_in_hse06_ev": {"0": -0.71}, "states_in_hse06": [{"charge": "+1", "unpaired_electrons": 0, "carriers": "on or beside the defect", "lowest_of_the_charges_tried_at_fermi_levels": "below 1.49 eV", "formation_energy_in_hse06_ev": -0.22, "formation_energy_in_r2scan_ev": 0.39, "correction_included_in_hse06_ev": 0.26, "bonds_of_the_added_Cl": "O at 1.67, Sr at 2.88, Sr at 2.96 Å", "new_bonds_between_anions": ["O55–Cl106 at 1.67 Å"], "unpaired_electrons_tried_in_either_method": [0, 2], "starts": {"HSE06": 2, "r²SCAN": 25}, "largest_force_ev_per_angstrom": 0.046, "relaxed_positions_of_atoms_that_moved_over_0.15_angstrom": {"O1": [2.43, 9.81, 2.99], "O14": [5.34, 9.68, 12.53], "O22": [6.67, 8.68, 8.47], "O28": [7.57, 5.01, 7.34], "O34": [9.74, 6.21, 5.38], "O35": [6.06, 11.75, 7.93], "O40": [5.08, 8.22, 5.0], "O46": [8.75, 1.27, 3.84], "O47": [5.05, 5.53, 5.96], "O48": [4.38, 8.34, 2.42], "O51": [10.19, 9.75, 4.04], "O52": [8.36, 2.72, 8.8], "O54": [9.02, 9.19, 6.8], "O55": [5.55, 0.18, 5.38], "O57": [0.71, 7.37, 3.92], "O61": [3.19, 6.74, 4.26], "Sr70": [2.66, 4.8, 5.77], "Sr71": [5.68, 6.54, 8.02], "Sr73": [8.91, 1.05, 6.98], "Sr75": [0.31, 8.76, 1.93], "Sr79": [2.52, 0.72, 4.68], "Sr81": [8.35, 8.12, 4.34], "Sr82": [3.2, 6.05, 1.45], "Sr84": [4.54, 9.65, 7.15], "Ti89": [5.11, 6.41, 4.49], "Ti96": [3.38, 8.52, 4.2], "Ti104": [5.19, 1.89, 6.59], "Cl106": [6.97, 10.36, 5.7]}}, {"charge": "0", "unpaired_electrons": 1, "carriers": "on or beside the defect", "formation_energy_in_hse06_ev": 1.62, "formation_energy_in_r2scan_ev": 1.31, "bonds_of_the_added_Cl": "Sr at 2.80, Sr at 2.83, Sr at 2.89, Sr at 2.95 Å", "atoms_with_most_spin": [{"atom": "O55", "spin": 0.6, "from_the_added_atom_angstrom": 2.3, "bonds": "Ti at 1.94, Sr at 2.48, Sr at 2.63, Sr at 2.64 Å"}, {"atom": "Cl106", "spin": 0.32}], "other_minima": [{"uncorrected_energy_over_this_in_hse06_ev": 0.25, "unpaired_electrons": 1}], "unpaired_electrons_tried_in_either_method": [1], "starts": {"HSE06": 2, "r²SCAN": 28}, "largest_force_ev_per_angstrom": 0.026, "relaxed_positions_of_atoms_that_moved_over_0.15_angstrom": {"O1": [2.44, 9.81, 2.98], "O14": [5.32, 9.67, 12.48], "O15": [8.94, 6.89, 9.18], "O22": [6.7, 8.64, 8.46], "O28": [7.55, 5.03, 7.32], "O34": [9.73, 6.12, 5.33], "O35": [6.05, 11.77, 7.88], "O37": [7.21, 9.21, 2.32], "O40": [5.1, 8.21, 4.98], "O45": [10.12, 4.23, 2.96], "O46": [8.78, 1.32, 3.84], "O47": [5.05, 5.54, 5.94], "O48": [4.39, 8.33, 2.4], "O51": [10.2, 9.77, 4.06], "O52": [8.33, 2.72, 8.78], "O54": [9.23, 8.74, 6.94], "O55": [5.13, 0.38, 5.27], "O57": [0.69, 7.36, 3.93], "O61": [3.19, 6.75, 4.25], "Sr69": [6.48, 10.16, 10.41], "Sr70": [2.67, 4.81, 5.78], "Sr71": [5.65, 6.54, 8.0], "Sr73": [8.85, 1.09, 6.94], "Sr75": [0.31, 8.77, 1.96], "Sr80": [0.33, 8.7, 6.01], "Sr81": [8.39, 8.09, 4.38], "Sr84": [4.66, 9.7, 7.06], "Ti89": [5.11, 6.41, 4.47], "Ti96": [3.4, 8.53, 4.19], "Ti102": [8.5, 8.52, 8.51], "Ti104": [5.18, 1.88, 6.5], "Cl106": [7.15, 10.29, 5.59]}}, {"charge": "−1", "unpaired_electrons": 0, "lowest_of_the_charges_tried_at_fermi_levels": "above 1.49 eV", "formation_energy_in_hse06_ev": 2.76, "formation_energy_in_r2scan_ev": 1.78, "correction_included_in_hse06_ev": -0.02, "bonds_of_the_added_Cl": "Sr at 2.72, Sr at 2.75, Sr at 3.00, Sr at 3.01 Å", "other_minima": [{"uncorrected_energy_over_this_in_hse06_ev": 0.12, "unpaired_electrons": 0}], "unpaired_electrons_tried_in_either_method": [0, 2], "starts": {"HSE06": 2, "r²SCAN": 19}, "largest_force_ev_per_angstrom": 0.013, "relaxed_positions_of_atoms_that_moved_over_0.15_angstrom": {"O1": [2.46, 9.83, 2.95], "O9": [2.71, 9.47, 5.54], "O14": [5.32, 9.63, 12.42], "O15": [8.86, 6.81, 9.36], "O19": [9.94, 7.04, 2.53], "O22": [6.72, 8.58, 8.45], "O25": [10.34, 5.6, 11.86], "O26": [4.14, 2.89, 5.03], "O28": [7.51, 5.04, 7.3], "O34": [9.72, 6.04, 5.14], "O35": [6.06, 11.77, 7.89], "O40": [5.13, 8.26, 4.91], "O42": [3.55, 1.07, 7.41], "O45": [10.15, 4.18, 2.89], "O46": [8.8, 1.32, 3.89], "O47": [5.04, 5.6, 5.92], "O48": [4.39, 8.33, 2.36], "O52": [8.3, 2.73, 8.81], "O54": [9.4, 8.14, 7.05], "O55": [5.0, 0.45, 5.31], "O57": [0.69, 7.37, 3.9], "O61": [3.19, 6.79, 4.24], "O62": [9.12, 9.69, 9.81], "Sr66": [9.96, 5.53, 7.53], "Sr69": [6.49, 10.14, 10.36], "Sr70": [2.68, 4.84, 5.77], "Sr71": [5.62, 6.53, 8.01], "Sr73": [8.84, 1.2, 6.94], "Sr74": [6.53, 11.47, 3.26], "Sr75": [0.33, 8.81, 1.94], "Sr76": [10.63, 7.63, 10.72], "Sr80": [0.37, 8.74, 5.99], "Sr81": [8.44, 8.02, 4.31], "Sr84": [4.78, 9.72, 6.99], "Ti89": [5.12, 6.44, 4.45], "Ti96": [3.41, 8.56, 4.17], "Ti102": [8.51, 8.38, 8.54], "Ti104": [5.13, 1.81, 6.42], "Cl106": [7.5, 10.11, 5.76]}}]}